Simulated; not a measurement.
{"formula": "LaNi12B6", "space_group": "Cmc2_1", "property": "plasma frequency and Fermi velocity", "method": {"name": "r²SCAN", "program": "The DFT code and BoltzTraP2 26.3.1", "known_error": "In our tests on 28 metals, its plasma frequencies missed the measured ones by 13% in the median and were mostly too high, most of all in the magnets Fe and FeSn, at 1.7 and 2.6 times the measured."}, "notes": ["BoltzTraP2 interpolated the bands from 276 irreducible k-points. The sums over the Fermi surface are at 300 K, without spin–orbit coupling. The plasma frequency is Drude's, unscreened. All electrons are taken to have one mean free path λ, which isn't calculated. Correlations that make electrons heavier are left out."], "values": {"plasma_frequency_eV": 2.31, "rms_fermi_velocity_1e5_m_per_s": 2.19, "resistivity_times_mean_free_path_1e-16_ohm_m2": 22.1, "lowest_plasma_frequency_eV": 1.49, "highest_plasma_frequency_eV": 2.98, "resistivity_times_mean_free_path_along_best_axis_1e-16_ohm_m2": 14.8, "resistivity_times_mean_free_path_along_worst_axis_1e-16_ohm_m2": 46.4}, "structure": {"cell": {"a": 9.541, "b": 7.353, "c": 11.003}, "sites": [["La", "4a", 0, 0.1675, -0.0008], ["Ni", "4a", 0, 0.2251, 0.3989], ["Ni", "4a", 0, 0.4289, 0.5843], ["Ni", "8b", 0.1338, 0.0131, 0.2427], ["Ni", "8b", 0.1334, 0.3286, 0.7634], ["Ni", "8b", 0.1329, 0.3421, 0.2251], ["Ni", "8b", 0.1815, 0.1889, 0.5621], ["Ni", "8b", 0.1896, 0.4658, 0.4321], ["B", "4a", 0, 0.1642, 0.6682], ["B", "4a", 0, 0.4862, 0.3364], ["B", "8b", 0.2053, 0.1906, 0.3777], ["B", "8b", 0.2127, 0.4646, 0.6127]], "relaxed_in": "r²SCAN", "starting_structure": "a measured one from the Crystallography Open Database"}, "ground_state": {"method": "r²SCAN", "program": "dft", "energy_above_hull_meV_per_atom": 0, "magnetic_order": "none"}, "notes_on_the_results": {"notes": ["The plasma frequency is 2.98 eV along a, 2.22 along b and 1.49 along c, with a root mean square of 2.31. On their own k-mesh, these sums have 0.43 states per eV and atom at the Fermi level.", "The resistivity times λ is 14.8 × 10⁻¹⁶ Ω m² along a, 21.7 along b and 46.4 along c, with a harmonic mean of 22.1."]}, "run_times": {"this_property": ["r²SCAN single point with band energies, 5 runs (38 atoms, 144 k-points): from 44 s (bands at 52 k-points) to 3.2 min (bands at 320 k-points) on 16 vCPUs (AMD EPYC), summing to 11 min.", "BoltzTraP2, band interpolation and Boltzmann transport, 3 runs (38 atoms, 15 bands): from 3 s (52 irreducible k-points) to 5 s (276 irreducible k-points) on 4 vCPUs (AMD EPYC), summing to 11 s.", "Together these used 2.9 vCPU-hours."]}}